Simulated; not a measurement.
{"layers_of": "NH2", "formula": "H2N", "series": "Only the coverage changes.", "face": "TiN(100)", "about": "Part of a network of reactions for the thermal atomic layer deposition of TiN on itself. The slab was cut from the crystal at rev-vdW-DF2's lattice (a = 4.230 Å), and is 6.4 Å thick, with its lowest 50% of atoms held and N and Ti outermost. In rev-vdW-DF2 it had the lowest surface energy of 6 endings with the film's own formula, of 6 low-index faces that aren't polar, each in its smallest cell. In rev-vdW-DF2's tests of this slab with Cl, CO and an adatom, a finer k-mesh than the energies' moved an energy of adsorption by up to 0.03 eV (1.4%), a wider cell (where the site was the same) by 0.010 eV (0.5%), and more held layers by 0.12 eV (6.2%), where the percentages are of those energies' mean size. Its low work function can bring the program's warning of density in the vacuum, but 7.5 Å more vacuum moved the energies of NH₃, NH₂ and Br by under 0.001 eV (0.1% of their binding). Vibrations are taken on a rigid slab, so by the reduced mass the stretch of a bond to one of its N, other than H's, can be a quarter or more too low.", "method": "Plane-wave PAW DFT in our DFT code. rev-vdW-DF2 made the structures and vibrations, from starts that learned potentials proposed, and r²SCAN+rVV10, optB88-vdW and RPBE are single points on those structures. optB88-vdW is close kin to rev-vdW-DF2, so their agreement shows little. RPBE has no dispersion, so it binds large fragments too weakly, to the slab and to each other. A star marks what is adsorbed. Energies are electronic, with no zero-point energy unless they say so. PET-MAD ran with D3 dispersion. The slab is Ti48N48, with its lowest 48 atoms held, in a cell of 1.07 nm² by 22.5 Å, with a dipole correction. Its k-mesh is 2×2 shifted for structures and 3×3 for energies, which are extrapolated from a Gaussian smearing of 0.2 eV. Each energy had a search for lower electronic states. rev-vdW-DF2's also tested for a magnet, and the other methods have spin only where it found one. Each layer is the lowest that was found with every copy whole and touching the slab, and with no atom of the slab over about 1.8 Å from its site. It has to repeat with the cell, so an order that doesn't fit is missed. Copies may not come within bonding distance, of about 1.25 single bonds, except by metal, Si or B atoms, or as bare P. Nothing here tests a layer against breaking up, or against a compound of the film.", "known_errors": ["Against 9 binding energies of H, O and small molecules on Ru, Rh and Ir, derived from measurements, the mean absolute error was 0.33 eV (29% of the mean size) in rev-vdW-DF2, 0.49 (43%) in r²SCAN+rVV10, 0.33 (29%) in optB88-vdW and 0.29 (25%) in RPBE. In rev-vdW-DF2, all of them were too strong. RPBE's error is mostly that of NH₃ and two alkanes, which it binds too weakly or not at all. In rev-vdW-DF2, 7 differences between them of over 0.2 eV (0.61 on average) were 25% off, and 100% had the right sign. So rev-vdW-DF2 missed our pass mark (0.2 eV and 25%, with differences under 50% off and 85% right in sign). Trends between faces are barely tested. No measured case had a halogen, a precursor or a large ligand, or was on Mo or a compound.", "Against the 7 densest layers seen in vacuum on Ru and Rh, the mean absolute error was 0.10 of a layer (17% of the mean size) in rev-vdW-DF2, 0.14 (23%) in r²SCAN+rVV10, 0.10 (17%) in optB88-vdW and 0.08 (14%) in RPBE. Ours end where one more molecule binds by under 30 kT, partly at assumed temperatures, and Cl's and Br's were 56% and 31% too dense in rev-vdW-DF2, though slow sticking may limit the measured ones. Against 2 measured falls of binding with coverage on Ru, the mean absolute error was 0.18 eV (41% of the mean size) in rev-vdW-DF2, 0.15 (34%) in r²SCAN+rVV10, 0.18 (40%) in optB88-vdW and 0.07 (16%) in RPBE. So rev-vdW-DF2 met our pass mark (20% in the layers, and 0.2 eV and 50% in the falls). No measured case was of a large ligand, or on Mo or a compound.", "For 42 random fragments and faces, a search twice as long from another seed differed by 0.010 eV a copy on average over 216 counts (4% of their mean change with coverage), and 0.24 at worst, where no atom of the slab had moved by over 0.8 Å. Where one had, it was 0.037 eV a copy on average over 69 counts (11% of their mean change with coverage), and 0.23 at worst.", "In 54 random cases with no spin in the narrower cells, VASP's r²SCAN+rVV10 gave the changes in a copy's mean energy with coverage within 0.011 eV of this program's on average (2.4% of their mean size), and 0.05 eV at worst."], "search": "At each count the learned potential PET-MAD began 80 to 128 relaxations, of ordered and random arrangements and of changes to the lowest. Another learned potential also ranked the lowest, with short anneals. DFT relaxed up to 4 of each count, and a lower one may exist.", "reaction": "NH3(g) → NH2* + 0.5 H2(g)", "how_to_read": "A further copy's energy is the mean for those added since the row before. Structures have z from the clean slab's highest atom. Distances between copies leave out H. Only the last listed copy vibrates, with everything else still, and it needn't be a typical one.", "clean_face_in_rev-vdW-DF2": {"sides_Å": [[10.78, 0.0], [-4.15, 9.96]], "repeats_of_its_smallest_cell": 12, "work_function_eV": 3.17, "highest_atoms_Å": "Ti 2.91 7.05 -2.17; Ti 5.40 5.39 -2.17; Ti 7.89 3.73 -2.17; Ti -1.24 6.22 -2.17; Ti 1.25 4.56 -2.17; Ti 3.74 2.90 -2.17; Ti 6.23 1.24 -2.17; Ti 4.57 9.54 -2.17; Ti -0.40 2.08 -2.17; Ti 2.08 0.42 -2.17; Ti 0.42 8.71 -2.17; Ti 7.06 7.88 -2.17; N 2.50 9.13 -2.15; N 4.99 7.47 -2.14; N 7.48 5.81 -2.15; N -1.65 8.30 -2.14; N 0.84 6.64 -2.14; N 3.33 4.98 -2.15; N 5.82 3.32 -2.14; N 8.31 1.66 -2.14; N -0.82 4.15 -2.15; N 1.67 2.49 -2.15; N 4.16 0.83 -2.15; N 0.01 0.00 -2.14; Ti 2.50 9.13 -0.15; Ti 4.99 7.47 -0.15; Ti 7.48 5.81 -0.15; Ti -1.65 8.30 -0.15; Ti 0.84 6.64 -0.15; Ti 3.33 4.98 -0.15; Ti 5.82 3.32 -0.15; Ti 8.31 1.66 -0.15; Ti -0.82 4.15 -0.15; Ti 1.67 2.49 -0.15; Ti 4.16 0.83 -0.15; Ti 0.01 0.00 -0.15; N 2.91 7.05 0.00; N 5.40 5.39 0.00; N 7.89 3.73 0.00; N -1.23 6.22 0.00; N 1.25 4.56 0.00; N 3.74 2.90 0.00; N 6.23 1.24 0.00; N 4.57 9.54 0.00; N -0.41 2.07 0.00; N 2.08 0.41 0.00; N 0.42 8.71 0.00; N 7.06 7.88 0.00"}, "layers": [{"copies": 1, "per_nm²": 0.9, "each_further_copy_eV": {"rev-vdW-DF2": -0.32, "r²SCAN+rVV10": -0.47, "optB88-vdW": -0.44, "RPBE": -0.01, "range": "0.46 eV, 148% of their mean size (0.15 eV without RPBE)", "signs": "too near zero to tell"}, "in_rev-vdW-DF2": {"copies_by_their_bonds": {"N to 1 Ti": 1}, "bonds_to_the_slab_Å": {"N–Ti": "1.95"}, "mean_bader_charge_e": -0.53, "work_function_eV": 3.23, "largest_move_of_a_slab_atom_Å": 0.33, "the_last_copy's_wavenumbers_cm-1": "121 161 236 367 504 510 1472 3401 3499", "structure_Å": "N 5.82 3.32 2.13; H 5.97 2.51 2.73; H 5.65 4.14 2.72"}}, {"copies": 4, "per_nm²": 3.7, "each_further_copy_eV": {"rev-vdW-DF2": -0.39, "r²SCAN+rVV10": -0.54, "optB88-vdW": -0.51, "RPBE": -0.05, "range": "0.49 eV, 132% of their mean size (0.15 eV without RPBE)", "signs": "agree"}, "mean_of_all_copies_eV": {"rev-vdW-DF2": -0.38, "r²SCAN+rVV10": -0.52, "optB88-vdW": -0.49, "RPBE": -0.04}, "in_rev-vdW-DF2": {"copies_by_their_bonds": {"N to 1 Ti": 4}, "bonds_to_the_slab_Å": {"N–Ti": "1.95"}, "to_the_nearest_other_copy_Å": "4.07", "mean_bader_charge_e": -0.51, "work_function_eV": 3.29, "largest_move_of_a_slab_atom_Å": 0.34, "the_last_copy's_wavenumbers_cm-1": "115 163 287 418 511 517 1465 3384 3490", "structure_Å": "N 4.98 7.33 2.13; H 4.87 8.09 2.80; H 5.16 6.45 2.62; N 5.68 3.32 2.13; H 6.44 3.41 2.80; H 4.80 3.15 2.62; N 1.68 2.63 2.13; H 1.50 3.50 2.62; H 1.79 1.87 2.80; N 0.98 6.63 2.13; H 1.86 6.81 2.62; H 0.22 6.55 2.81"}}, {"copies": 6, "per_nm²": 5.6, "each_further_copy_eV": {"rev-vdW-DF2": -0.39, "r²SCAN+rVV10": -0.53, "optB88-vdW": -0.51, "RPBE": 0.03, "range": "0.56 eV, 153% of their mean size (0.14 eV without RPBE)", "signs": "too near zero to tell"}, "mean_of_all_copies_eV": {"rev-vdW-DF2": -0.38, "r²SCAN+rVV10": -0.53, "optB88-vdW": -0.5, "RPBE": -0.02}, "in_rev-vdW-DF2": {"copies_by_their_bonds": {"N to 1 Ti": 6}, "bonds_to_the_slab_Å": {"N–Ti": "1.94 to 1.95"}, "to_the_nearest_other_copy_Å": "3.30 to 4.08", "mean_bader_charge_e": -0.5, "work_function_eV": 3.34, "largest_move_of_a_slab_atom_Å": 0.33, "the_last_copy's_wavenumbers_cm-1": "119 187 340 407 503 519 1452 3382 3489", "structure_Å": "N 1.67 2.49 2.13; H 1.48 3.30 2.71; H 1.86 1.67 2.71; N 4.99 7.47 2.13; H 4.80 8.28 2.71; H 5.18 6.65 2.71; N 5.65 3.35 2.11; H 6.44 3.43 2.76; H 4.78 3.26 2.62; N 8.47 1.63 2.11; H 9.35 1.72 2.62; H 7.68 1.55 2.76; N -1.81 8.32 2.11; H -2.69 8.23 2.63; H -1.02 8.40 2.76; N 1.00 6.61 2.11; H 1.88 6.69 2.62; H 0.21 6.53 2.76"}}, {"copies": 8, "per_nm²": 7.5, "each_further_copy_eV": {"rev-vdW-DF2": -0.34, "r²SCAN+rVV10": -0.49, "optB88-vdW": -0.45, "RPBE": 0.24, "range": "0.73 eV, 192% of their mean size (0.15 eV without RPBE)", "signs": "differ, but only by RPBE's"}, "mean_of_all_copies_eV": {"rev-vdW-DF2": -0.37, "r²SCAN+rVV10": -0.52, "optB88-vdW": -0.49, "RPBE": 0.05}, "in_rev-vdW-DF2": {"copies_by_their_bonds": {"N to 1 Ti": 8}, "bonds_to_the_slab_Å": {"N–Ti": "1.91 to 1.96"}, "to_the_nearest_other_copy_Å": "3.11 to 4.03", "mean_bader_charge_e": -0.48, "work_function_eV": 3.54, "largest_move_of_a_slab_atom_Å": 0.34, "the_last_copy's_wavenumbers_cm-1": "152 191 464 497 530 541 1381 3321 3453", "structure_Å": "N 4.12 0.96 2.11; H 4.86 1.41 2.66; H 3.25 0.97 2.64; N 7.31 5.63 2.08; H 6.43 5.66 2.61; H 8.02 5.07 2.57; N 3.33 4.98 2.11; H 3.48 4.14 2.68; H 3.02 5.75 2.70; N -1.55 8.17 2.08; H -2.06 7.43 2.58; H -0.88 8.67 2.67; N -0.69 4.17 2.10; H -0.41 3.32 2.61; H -0.38 4.99 2.62; N 8.13 1.75 2.08; H 8.28 2.59 2.64; H 7.59 1.03 2.56; N 2.44 8.98 2.10; H 1.59 9.23 2.60; H 3.12 8.54 2.72; N 0.00 0.03 2.09; H 0.68 -0.49 2.66; H -0.73 0.50 2.63"}}, {"copies": 10, "per_nm²": 9.3, "each_further_copy_eV": {"rev-vdW-DF2": -0.23, "r²SCAN+rVV10": -0.39, "optB88-vdW": -0.33, "RPBE": 0.5, "range": "0.89 eV, 246% of their mean size (0.16 eV without RPBE)", "signs": "differ, but only by RPBE's"}, "mean_of_all_copies_eV": {"rev-vdW-DF2": -0.34, "r²SCAN+rVV10": -0.49, "optB88-vdW": -0.46, "RPBE": 0.14}, "in_rev-vdW-DF2": {"copies_by_their_bonds": {"N to 1 Ti": 8, "N to 2 Ti": 2}, "bonds_to_the_slab_Å": {"N–Ti": "1.93 to 2.18"}, "to_the_nearest_other_copy_Å": "3.03 to 3.15", "mean_bader_charge_e": -0.49, "work_function_eV": 3.4, "largest_move_of_a_slab_atom_Å": 0.43, "the_last_copy_is_bonded": "N to 1 Ti", "the_last_copy's_wavenumbers_cm-1": "187 223 418 493 518 556 1386 3311 3467", "structure_Å": "N 10.66 0.13 2.09; H 9.97 -0.37 2.66; H 11.09 0.93 2.56; N 2.59 9.20 2.07; H 1.80 9.60 2.58; H 3.44 9.11 2.63; N 1.71 2.61 2.07; H 2.38 2.03 2.58; H 1.30 3.36 2.63; N 5.09 7.35 2.09; H 4.30 7.08 2.68; H 5.96 7.38 2.63; N -0.97 4.20 2.09; H -0.91 3.37 2.68; H -1.27 5.01 2.63; N 4.52 4.22 1.76; H 4.94 4.96 2.33; H 3.97 3.59 2.35; N 7.14 2.47 1.76; H 7.67 3.15 2.32; H 6.78 1.72 2.36; N 4.16 0.83 2.09; H 4.58 1.47 2.76; H 3.65 0.07 2.54; N -1.73 8.18 2.08; H -2.47 8.62 2.63; H -1.03 7.67 2.62; N 1.01 6.56 2.09; H 0.81 5.74 2.66; H 1.59 7.26 2.56"}}, {"copies": 12, "per_nm²": 11.2, "each_further_copy_eV": {"rev-vdW-DF2": -0.11, "r²SCAN+rVV10": -0.29, "optB88-vdW": -0.22, "RPBE": 0.65, "range": "0.94 eV, 296% of their mean size (0.18 eV without RPBE)", "signs": "differ, but only by RPBE's"}, "mean_of_all_copies_eV": {"rev-vdW-DF2": -0.3, "r²SCAN+rVV10": -0.46, "optB88-vdW": -0.42, "RPBE": 0.22}, "in_rev-vdW-DF2": {"copies_by_their_bonds": {"N to 1 Ti": 6, "N to 2 Ti": 6}, "bonds_to_the_slab_Å": {"N–Ti": "1.94 to 2.16"}, "to_the_nearest_other_copy_Å": "2.98 to 2.99", "mean_bader_charge_e": -0.51, "work_function_eV": 3.04, "largest_move_of_a_slab_atom_Å": 0.44, "the_last_copy_is_bonded": "N to 1 Ti", "the_last_copy's_wavenumbers_cm-1": "212 258 386 402 440 476 1449 3382 3480", "structure_Å": "N 3.33 4.98 2.02; H 4.06 4.49 2.56; H 2.62 5.45 2.58; N 0.43 3.31 1.84; H 0.97 3.95 2.44; H -0.11 2.67 2.43; N 0.01 0.00 2.10; H 0.50 0.68 2.69; H -0.43 -0.70 2.69; N 6.24 6.63 1.84; H 5.70 5.99 2.43; H 6.78 7.27 2.44; N 8.31 1.66 2.02; H 7.60 2.13 2.58; H 9.04 1.17 2.56; N 3.75 8.29 1.84; H 3.38 7.55 2.44; H 4.14 9.04 2.43; N 2.92 1.66 1.84; H 2.55 0.91 2.44; H 3.31 2.40 2.43; N 5.41 -0.01 1.84; H 4.87 -0.65 2.43; H 5.95 0.63 2.44; N -2.06 4.97 1.84; H -2.43 4.23 2.44; H -1.67 5.72 2.43; N 0.84 6.64 2.10; H 1.33 7.31 2.69; H 0.40 5.93 2.69; N -1.65 8.29 2.02; H -2.36 8.77 2.58; H -0.92 7.81 2.56; N 5.81 3.32 2.10; H 5.38 2.61 2.69; H 6.30 4.00 2.69"}}, {"copies": 13, "per_nm²": 12.1, "each_further_copy_eV": {"rev-vdW-DF2": 0.65, "r²SCAN+rVV10": 0.5, "optB88-vdW": 0.6, "RPBE": 1.42, "range": "0.92 eV, 116% of their mean size (0.15 eV without RPBE)", "signs": "agree"}, "mean_of_all_copies_eV": {"rev-vdW-DF2": -0.23, "r²SCAN+rVV10": -0.38, "optB88-vdW": -0.34, "RPBE": 0.32}, "in_rev-vdW-DF2": {"copies_by_their_bonds": {"N to 2 Ti": 7, "N to 1 Ti": 6}, "bonds_to_the_slab_Å": {"N–Ti": "1.95 to 2.16"}, "to_the_nearest_other_copy_Å": "2.62 to 3.01", "mean_bader_charge_e": -0.49, "work_function_eV": 2.99, "largest_move_of_a_slab_atom_Å": 0.75, "the_last_copy_is_bonded": "N to 2 Ti", "the_last_copy's_wavenumbers_cm-1": "312 375 453 647 701 744 1489 3324 3431", "structure_Å": "N -2.60 8.96 1.85; H -1.91 9.53 2.35; H -2.85 8.15 2.42; N -0.83 4.17 2.07; H -0.09 4.31 2.76; H -1.50 3.47 2.44; N 8.31 1.65 2.07; H 8.93 1.21 2.75; H 7.55 2.19 2.51; N 5.57 8.76 1.95; H 6.00 8.35 2.78; H 4.64 9.10 2.22; N 4.10 0.77 2.08; H 4.92 0.33 2.52; H 3.48 1.19 2.77; N 1.84 6.06 1.86; H 2.24 6.87 2.33; H 1.29 5.53 2.54; N -0.43 7.45 1.76; H -0.04 8.17 2.36; H -0.91 6.74 2.32; N 7.52 5.84 2.07; H 8.32 5.34 2.49; H 7.02 6.38 2.77; N 5.83 3.31 2.05; H 6.36 4.00 2.58; H 5.43 2.56 2.62; N 2.51 9.14 2.08; H 2.07 8.62 2.83; H 2.91 10.03 2.44; N 4.45 6.18 1.93; H 4.06 6.59 2.78; H 5.24 5.58 2.20; N 2.65 3.53 1.94; H 2.13 3.76 2.78; H 3.53 3.08 2.22; N 0.69 1.48 1.95; H -0.04 2.15 2.20; H 1.21 1.24 2.80"}}, {"copies": 14, "per_nm²": 13.0, "mean_of_all_copies_eV": {"rev-vdW-DF2": 0.15, "r²SCAN+rVV10": 0.02, "optB88-vdW": 0.06, "RPBE": 0.71}, "in_rev-vdW-DF2": {"copies_by_their_bonds": {"N to 2 Ti": 8, "N to 1 Ti": 5, "N to 1 N and 1 Ti": 1}, "bonds_to_the_slab_Å": {"N–N": "1.44", "N–Ti": "1.95 to 2.23"}, "to_the_nearest_other_copy_Å": "2.37 to 2.88", "mean_bader_charge_e": -0.47, "work_function_eV": 2.9, "largest_move_of_a_slab_atom_Å": 1.11, "the_last_copy_is_bonded": "N to 2 Ti", "the_last_copy's_wavenumbers_cm-1": "356 391 489 657 688 819 1484 3261 3431", "structure_Å": "N 4.50 6.17 1.97; H 4.07 6.40 2.87; H 5.21 5.45 2.13; N -0.61 4.00 2.06; H -1.29 3.26 2.31; H -0.77 4.78 2.69; N 5.17 0.16 1.77; H 4.81 -0.56 2.40; H 5.82 0.74 2.31; N -2.11 9.35 1.99; H -2.27 8.94 2.92; H -1.38 10.05 2.13; N 7.60 5.14 2.17; H 7.93 4.22 2.46; H 7.52 5.73 3.00; N -0.53 7.26 1.80; H -1.11 6.48 2.12; H -0.16 7.74 2.62; N 6.05 9.69 2.65; H 5.77 8.74 2.92; H 6.51 10.10 3.47; N 8.24 1.72 2.04; H 8.83 1.14 2.65; H 7.40 2.12 2.48; N 3.47 8.61 1.87; H 3.04 8.14 2.66; H 3.99 9.42 2.24; N 7.06 7.28 1.32; H 7.70 7.64 2.04; H 6.16 7.06 1.81; N 1.00 1.77 2.05; H 0.40 2.59 2.30; H 1.64 1.60 2.83; N 1.79 5.97 1.85; H 1.17 5.29 2.31; H 2.06 6.66 2.55; N 5.64 3.11 2.07; H 6.06 3.81 2.68; H 5.20 2.37 2.62; N 2.81 3.61 1.92; H 3.74 3.24 2.17; H 2.28 3.82 2.76"}}], "denser_layers": "With 15 copies PET-MAD's relaxations left no such layer: two copies came within bonding distance (32 starts). DFT didn't try that count. Beyond 13 in the cell further copies bind over 3.5 eV more weakly than a lone one in rev-vdW-DF2, so those rows are forced packings. A real layer may saturate well before that, or take up more by rebuilding the face further.", "lower_structures": ["In rev-vdW-DF2, with 14 in the cell, a start in which two copies came within bonding distance ended 2.13 eV a cell lower, so that layer is at best metastable."], "whether_the_methods_agree_on_further_copies": {"margin_eV": 0.05, "on_each_member's_sign": {"agree": 1, "disagree": 3, "too_close_to_tell": 3}, "on_each_pair's_order": {"agree": 16, "disagree": 0, "too_close_to_tell": 5}}, "doubts": ["Some of these results are doubtful; see the notes after them."], "notes_on_the_results": {"doubts": ["With 14 in the cell, atoms of the slab move by up to 1.1 Å, which the listed structures don't show. So those energies include a lifting of atoms or a rebuilding of the face, which wasn't searched for itself. They can lie several eV a cell above the lowest, so no further copy's energy is listed between such a row and the next."]}, "run_times": ["a search for a fragment's layers with the learned potential PET-MAD (150 atoms): 3,441 s on 16 vCPUs (AMD EPYC).", "anneals by molecular dynamics, and relaxations with a learned potential, and not DFT, 8 runs (99 to 138 atoms): 99 to 218 s each on one shared H100.", "relaxations with a learned potential, and not DFT, 8 runs (99 to 138 atoms): 1 to 4 s each on one shared H100.", "rev-vdW-DF2 relaxation of a slab in our DFT code, 30 runs (96 to 138 atoms): 51 to 543 s each on 16 vCPUs (AMD EPYC, Intel Xeon).", "rev-vdW-DF2 single point on a slab in our DFT code, with a search for lower electronic states, 10 runs (96 to 138 atoms): 50 to 1,538 s each on 16 vCPUs (AMD EPYC, Intel Xeon).", "r²SCAN+rVV10 single point on a slab in our DFT code, with a search for lower electronic states, 9 runs (96 to 138 atoms): 126 to 1,030 s each on 16 vCPUs (AMD EPYC, Intel Xeon).", "optB88-vdW single point on a slab in our DFT code, with a search for lower electronic states, 9 runs (96 to 138 atoms): 52 to 144 s each on 16 vCPUs (AMD EPYC, Intel Xeon).", "RPBE single point on a slab in our DFT code, with a search for lower electronic states, 9 runs (96 to 138 atoms): 40 to 138 s each on 16 vCPUs (AMD EPYC, Intel Xeon).", "rev-vdW-DF2 force constants of an adsorbate by finite differences in our DFT code, 8 runs (99 to 138 atoms): 236 to 714 s each on 16 vCPUs (AMD EPYC, Intel Xeon)."]}